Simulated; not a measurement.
{"material": "amorphous SiO₂/largely crystalline HfO₂ with an oxide layer of 50% Mg and 50% Nb, at 10.9×10¹⁴ cations/cm²", "family": "thinner and thicker dipole layers between amorphous silica and largely crystalline hafnia", "design": {"dopant": "Mg", "codopant": "Nb", "share": 50, "cations": 12}, "added_cations_1e14_per_cm2": {"Mg": 5.44, "Nb": 5.44}, "method": "Learned potentials made this structure. NEP89 quenched the two films, and PET-MAD relaxed them, and then, with every mass set to 25 u, melted the middle of the stack at 5000 K, held it at 3200 K for 4.5 ps, cooled it to 1400 K in 9 ps and then to 100 K, and relaxed it. r²SCAN at 500 eV (PAW, Γ point, dipole correction) then relaxed it for up to 12 steps, towards 0.12 eV/Å. Atoms tagged 0 stayed where the potentials put them, and those tagged 2 moved as one body. The undoped stacks' and crystalline oxides' values were calculated beforehand in the DFT code, with the same PAW files. A threshold shift is the vacuum step of a blank, which is the same stack with a layer of HfO₂, less this stack's. The blank's layer has as many cations as this one. What HSE06 adds to the blank is taken from a blank with eight. No cell was tested for whether bonds still join the silica to the hafnia.", "check_against_measurements": "At this dose the method failed its check. With La, Al and Y, mean shifts from the blank were 0.37 V off, where predicting no shift gives 0.29, though the three came out in the measured order. From the stack with no layer, which wasn't the check's zero, they were 0.20 V off. The measured values were interpolated or scaled from other doses, and the other elements and quantities are unchecked at this one. Measured with Mg alone, in other stacks: −0.2 V (Ritzenthaler et al., ICICDT 2015) and −0.5 V (Sato et al., VLSI Symposium 2008), both at unknown doses. No measured shift was compared for Nb.", "limits": "There is no silicon channel, gate metal or fixed charge, and the layer was put at the interface by hand. The potentials have no explicit long-range electrostatics. PET-MAD's energies favour large dipoles more than r²SCAN's do, so it probably exaggerates differences between layers. The slab's free faces can set its gap. The melt's height is fixed by an assumed volume for each oxide, which the added thickness mostly repeats.", "note": "This is one small glass. Its step scatters from glass to glass by 0.6 to 1.2 V, depending on the layer, so only the mean of many is a prediction. A state's shares are as the DFT code divides it among the atoms, and another division would give other shares.", "zero_of_the_shifts": "The blank only adds HfO₂ to HfO₂, which should shift nothing, yet its vacuum step lies 0.41 ± 0.05 V from that of the stack with no layer, for an unknown cause. So the zero of these shifts is unsure by about that much, and those from the blank were mostly more negative than the measured ones. This layer's mean shift is negative from the blank and positive from the stack with no layer, so the calculation doesn't show which way it moves a threshold.", "threshold_shift_of_all_cells_V": {"mean": -0.16, "standard_error": 0.075, "cells": 128, "mean_from_the_stack_with_no_layer": 0.25}, "r2SCAN": {"vacuum_step_hafnia_less_silica_eV": -1.22, "slab_gap_eV": 3.061, "highest_filled_state_shares": {"O": 0.95, "Si": 0.0, "Hf": 0.05, "Nb": 0.0, "Mg": 0.0}, "lowest_empty_state_shares": {"O": 0.33, "Si": 0.0, "Hf": 0.02, "Nb": 0.63, "Mg": 0.01}, "threshold_shift_V": -0.626, "largest_force_left_eV_per_angstrom": 0.106, "dopants": {"Mg": {"effective_coordination_number": 4.44, "oxygen_bond_angstrom": 2.046, "share_of_its_oxygens_on_Si": 0.36, "share_of_its_oxygens_on_Hf": 0.41}, "Nb": {"effective_coordination_number": 4.64, "oxygen_bond_angstrom": 1.926, "share_of_its_oxygens_on_Si": 0.17, "share_of_its_oxygens_on_Hf": 0.42}}, "Si_O_Si_bridges": 43, "oxygens_on_one_Si": 10, "O_O_bonds": 0}, "structure_from_the_learned_potentials": {"cell_angstrom": [10.5, 10.5, 30.0], "elements": "O O Si O O O O Si Si O O Si O O O Si O O Si Si Si O O Si O O O Si O O Si Si O O O O O Si Si O O O Si Si O O Si O O Si O O O O O O O O O Si O Si Si O O O O Si Si O O Si O Hf O Hf O Hf Hf O O Hf Hf O O O O Hf O O O O O O O Hf O Hf O Hf O Hf O O Hf O O Hf O O O Hf O Hf O O O O O Hf O O O Hf O O O O Hf Hf O Hf Hf Hf O O O Hf O O O O O Hf Nb O O O O Nb Mg Nb Mg O O Mg O Mg O Mg O Mg Nb O O Nb O O O O O Nb O O O O O", "tags": "011101000101001110010010000011001100010010101110111010100001101011110111112211121121222211222112111112122111222222221111121112121221121222211222111111111111111111111111111111111", "positions_angstrom": [[2.293, 9.936, 7.121], [7.827, 0.614, 9.878], [4.67, 9.843, 14.452], [2.879, 5.866, 10.53], [10.026, 10.475, 7.327], [9.469, 6.125, 12.09], [7.614, 9.796, 6.018], [3.198, 8.731, 6.527], [0.568, 2.601, 8.595], [3.323, 0.748, 11.539], [9.346, 1.275, 5.23], [4.304, 9.926, 11.499], [1.461, 1.271, 8.602], [9.196, 4.045, 5.361], [5.584, 2.267, 11.498], [6.571, 5.96, 9.723], [5.859, 8.892, 15.04], [6.15, 9.936, 8.174], [1.002, 10.329, 8.021], [6.761, 3.421, 11.611], [3.392, 6.002, 7.403], [3.493, 7.612, 7.68], [9.735, 7.201, 17.755], [0.441, 7.893, 5.727], [5.853, 1.203, 6.212], [0.282, 7.858, 7.368], [1.754, 5.787, 7.47], [6.083, 5.442, 6.669], [7.978, 6.736, 10.0], [5.37, 10.305, 10.39], [0.398, 6.431, 8.179], [9.341, 2.633, 6.15], [6.707, 4.437, 10.301], [3.46, 3.284, 10.613], [2.081, 8.043, 5.455], [0.166, 2.857, 7.053], [4.703, 9.292, 6.045], [2.88, 4.442, 9.686], [6.062, 10.117, 6.557], [10.09, 9.16, 5.146], [3.573, 2.824, 13.201], [6.029, 2.026, 8.673], [3.967, 6.821, 11.352], [9.2, 10.286, 5.922], [0.872, 9.513, 9.457], [1.426, 3.86, 9.215], [0.209, 9.7, 10.928], [9.614, 5.577, 7.583], [10.038, 0.65, 11.148], [3.96, 2.252, 11.745], [9.702, 2.531, 9.447], [6.267, 6.156, 8.112], [3.642, 8.447, 11.299], [4.55, 5.86, 6.202], [1.212, 9.562, 12.226], [10.116, 6.56, 5.215], [7.469, 5.895, 5.896], [5.995, 3.833, 6.673], [8.076, 2.392, 7.13], [6.316, 0.538, 9.335], [5.081, 10.002, 12.918], [9.087, 5.544, 6.006], [8.916, 1.618, 10.512], [3.85, 4.76, 8.373], [7.358, 7.217, 16.571], [4.031, 6.311, 12.903], [5.39, 6.671, 10.575], [9.392, 6.988, 10.71], [6.465, 2.39, 7.155], [6.53, 4.155, 13.004], [0.156, 6.572, 9.751], [5.88, 7.848, 16.28], [1.484, 7.694, 18.999], [8.223, 0.713, 20.66], [4.612, 0.574, 22.845], [8.104, 1.835, 24.424], [0.976, 10.15, 19.261], [2.879, 9.13, 19.352], [4.161, 4.95, 16.889], [6.35, 2.986, 24.853], [3.857, 5.317, 18.867], [6.149, 8.814, 19.544], [9.85, 4.421, 23.322], [8.317, 2.124, 18.941], [4.611, 5.823, 22.839], [9.857, 0.545, 24.798], [1.1, 0.579, 22.84], [4.606, 7.083, 24.421], [10.014, 4.667, 17.347], [4.727, 3.83, 15.301], [9.86, 8.236, 24.851], [8.107, 8.551, 23.038], [4.609, 8.55, 23.032], [4.708, 10.436, 19.303], [1.835, 0.828, 15.49], [4.605, 1.835, 24.424], [6.364, 9.974, 21.215], [2.792, 3.511, 19.374], [6.587, 6.957, 19.96], [0.989, 6.08, 17.864], [2.371, 6.016, 16.445], [1.102, 1.836, 24.423], [10.241, 9.818, 17.192], [1.101, 3.303, 23.031], [1.103, 7.086, 24.418], [2.735, 9.934, 21.165], [1.121, 4.69, 19.28], [9.895, 3.474, 19.403], [6.36, 0.545, 24.796], [4.604, 3.297, 23.029], [2.853, 5.794, 24.783], [9.857, 9.673, 23.324], [8.1, 5.829, 22.84], [2.852, 4.416, 23.319], [8.101, 3.302, 23.033], [1.095, 5.826, 22.838], [3.166, 4.602, 21.161], [4.26, 7.849, 20.082], [5.504, 8.818, 17.553], [9.946, 8.675, 19.288], [8.172, 4.692, 18.957], [2.854, 8.233, 24.849], [9.884, 1.961, 20.874], [4.752, 1.188, 20.854], [9.594, 4.473, 21.11], [6.355, 5.794, 24.797], [9.379, 7.289, 20.491], [6.354, 8.235, 24.854], [4.657, 5.879, 20.673], [6.36, 9.669, 23.327], [8.112, 0.578, 22.842], [1.083, 0.899, 20.83], [8.119, 5.833, 20.772], [6.353, 4.42, 23.323], [6.606, 1.984, 20.681], [9.852, 2.987, 24.851], [2.854, 0.544, 24.791], [8.106, 7.083, 24.425], [2.853, 2.985, 24.849], [6.293, 4.734, 21.154], [9.875, 9.917, 21.155], [1.106, 8.553, 23.027], [9.85, 5.795, 24.793], [2.857, 9.669, 23.324], [10.206, 5.642, 13.767], [9.583, 8.541, 11.095], [6.144, 1.934, 17.357], [3.164, 9.09, 14.463], [4.77, 2.808, 19.443], [6.568, 3.044, 18.761], [9.377, 8.207, 16.108], [8.273, 5.378, 16.965], [3.363, 2.297, 15.183], [2.798, 10.338, 17.624], [2.821, 1.974, 20.787], [4.778, 0.343, 17.305], [8.061, 9.647, 19.225], [3.067, 6.997, 14.615], [10.198, 1.941, 16.5], [6.398, 2.786, 15.419], [0.284, 8.728, 14.802], [4.703, 4.524, 13.461], [1.013, 0.66, 17.352], [10.182, 3.78, 13.968], [7.781, 1.609, 14.731], [9.478, 2.161, 14.799], [10.351, 0.815, 13.856], [1.373, 6.23, 13.822], [4.631, 0.713, 15.327], [6.179, 4.645, 17.631], [3.062, 3.267, 17.287], [1.283, 9.992, 14.082], [9.326, 6.332, 15.271], [1.036, 2.104, 18.853], [7.953, 4.044, 15.819], [8.193, 2.61, 11.571], [4.784, 6.72, 15.903]]}, "structure_after_r2SCAN": {"cell_angstrom": [10.5, 10.5, 30.0], "elements": "O O Si O O O O Si Si O O Si O O O Si O O Si Si Si O O Si O O O Si O O Si Si O O O O O Si Si O O O Si Si O O Si O O Si O O O O O O O O O Si O Si Si O O O O Si Si O O Si O Hf O Hf O Hf Hf O O Hf Hf O O O O Hf O O O O O O O Hf O Hf O Hf O Hf O O Hf O O Hf O O O Hf O Hf O O O O O Hf O O O Hf O O O O Hf Hf O Hf Hf Hf O O O Hf O O O O O Hf Nb O O O O Nb Mg Nb Mg O O Mg O Mg O Mg O Mg Nb O O Nb O O O O O Nb O O O O O", "tags": "011101000101001110010010000011001100010010101110111010100001101011110111112211121121222211222112111112122111222222221111121112121221121222211222111111111111111111111111111111111", "positions_angstrom": [[2.293, 9.936, 7.121], [7.843, 0.603, 9.856], [4.752, 9.827, 14.388], [2.898, 5.85, 10.533], [10.026, 10.475, 7.327], [9.489, 6.117, 12.063], [7.614, 9.796, 6.018], [3.198, 8.731, 6.527], [0.568, 2.601, 8.595], [3.348, 0.74, 11.561], [9.346, 1.275, 5.23], [4.326, 9.916, 11.472], [1.461, 1.271, 8.602], [9.196, 4.045, 5.361], [5.609, 2.279, 11.483], [6.598, 5.944, 9.709], [5.942, 8.866, 14.948], [6.15, 9.936, 8.174], [1.002, 10.329, 8.021], [6.801, 3.421, 11.573], [3.392, 6.002, 7.403], [3.493, 7.612, 7.68], [9.789, 7.2, 17.671], [0.441, 7.893, 5.727], [5.853, 1.203, 6.212], [0.282, 7.858, 7.368], [1.754, 5.787, 7.47], [6.083, 5.442, 6.669], [7.989, 6.737, 9.986], [5.367, 10.329, 10.361], [0.398, 6.431, 8.179], [9.341, 2.633, 6.15], [6.759, 4.409, 10.244], [3.476, 3.253, 10.573], [2.081, 8.043, 5.455], [0.166, 2.857, 7.053], [4.703, 9.292, 6.045], [2.885, 4.431, 9.682], [6.062, 10.117, 6.557], [10.09, 9.16, 5.146], [3.601, 2.848, 13.17], [6.029, 2.026, 8.673], [3.997, 6.809, 11.336], [9.2, 10.286, 5.922], [0.89, 9.501, 9.443], [1.427, 3.857, 9.217], [0.225, 9.687, 10.91], [9.614, 5.577, 7.583], [10.058, 0.637, 11.131], [3.986, 2.252, 11.727], [9.704, 2.527, 9.441], [6.267, 6.156, 8.112], [3.679, 8.433, 11.258], [4.55, 5.86, 6.202], [1.256, 9.536, 12.174], [10.116, 6.56, 5.215], [7.469, 5.895, 5.896], [5.995, 3.833, 6.673], [8.076, 2.392, 7.13], [6.33, 0.542, 9.323], [5.156, 9.985, 12.854], [9.087, 5.544, 6.006], [8.932, 1.599, 10.5], [3.85, 4.76, 8.373], [7.428, 7.165, 16.435], [4.076, 6.318, 12.884], [5.417, 6.628, 10.573], [9.4, 6.99, 10.698], [6.465, 2.39, 7.155], [6.591, 4.189, 12.947], [0.168, 6.57, 9.749], [5.961, 7.831, 16.189], [1.58, 7.718, 18.853], [8.332, 0.736, 20.564], [4.725, 0.644, 22.745], [8.217, 1.906, 24.324], [1.082, 10.169, 19.177], [2.98, 9.15, 19.257], [4.259, 4.941, 16.802], [6.463, 3.057, 24.753], [4.022, 5.318, 18.773], [6.267, 8.834, 19.445], [9.963, 4.492, 23.222], [8.431, 2.112, 18.844], [4.724, 5.894, 22.74], [9.97, 0.616, 24.698], [1.213, 0.65, 22.741], [4.719, 7.154, 24.321], [10.071, 4.652, 17.318], [4.835, 3.809, 15.237], [9.972, 8.307, 24.751], [8.22, 8.622, 22.938], [4.722, 8.621, 22.933], [4.818, 10.449, 19.198], [1.921, 0.813, 15.42], [4.718, 1.906, 24.324], [6.477, 10.004, 21.112], [2.91, 3.549, 19.3], [6.694, 6.973, 19.833], [1.055, 6.088, 17.762], [2.435, 5.984, 16.355], [1.214, 1.907, 24.323], [10.353, 9.818, 17.104], [1.214, 3.374, 22.932], [1.216, 7.157, 24.318], [2.863, 9.982, 21.06], [1.236, 4.716, 19.182], [9.999, 3.507, 19.3], [6.473, 0.616, 24.696], [4.717, 3.368, 22.929], [2.966, 5.864, 24.683], [9.97, 9.744, 23.225], [8.212, 5.9, 22.741], [2.965, 4.487, 23.219], [8.214, 3.373, 22.934], [1.208, 5.897, 22.738], [3.274, 4.662, 21.064], [4.372, 7.883, 19.993], [5.627, 8.815, 17.461], [10.053, 8.692, 19.188], [8.224, 4.658, 18.891], [2.967, 8.304, 24.749], [9.983, 1.998, 20.781], [4.841, 1.206, 20.744], [9.713, 4.523, 20.998], [6.468, 5.864, 24.697], [9.471, 7.32, 20.396], [6.467, 8.306, 24.755], [4.774, 5.929, 20.581], [6.472, 9.74, 23.227], [8.225, 0.649, 22.743], [1.179, 0.939, 20.728], [8.222, 5.856, 20.674], [6.466, 4.491, 23.224], [6.713, 2.005, 20.577], [9.964, 3.058, 24.751], [2.967, 0.615, 24.692], [8.218, 7.154, 24.325], [2.966, 3.056, 24.749], [6.401, 4.779, 21.071], [9.986, 9.954, 21.056], [1.219, 8.624, 22.927], [9.963, 5.866, 24.693], [2.97, 9.74, 23.224], [10.283, 5.58, 13.692], [9.584, 8.544, 11.076], [6.239, 1.936, 17.28], [3.248, 9.085, 14.401], [4.879, 2.818, 19.358], [6.695, 3.032, 18.687], [9.449, 8.164, 16.01], [8.313, 5.326, 16.873], [3.433, 2.293, 15.14], [2.905, 10.352, 17.543], [2.917, 2.015, 20.699], [4.884, 0.35, 17.22], [8.168, 9.665, 19.123], [3.096, 6.995, 14.567], [10.309, 1.941, 16.403], [6.488, 2.746, 15.351], [0.413, 8.661, 14.758], [4.773, 4.539, 13.42], [1.11, 0.668, 17.277], [10.265, 3.717, 13.842], [7.85, 1.546, 14.673], [9.534, 2.14, 14.725], [10.419, 0.768, 13.828], [1.437, 6.189, 13.743], [4.721, 0.702, 15.251], [6.317, 4.646, 17.489], [3.157, 3.264, 17.211], [1.354, 9.964, 14.029], [9.431, 6.268, 15.207], [1.134, 2.12, 18.761], [8.114, 3.958, 15.722], [8.212, 2.585, 11.56], [4.831, 6.73, 15.847]]}, "run_times": ["melt and quench of 2 cells with the learned potential PET-MAD, 64 runs (177 atoms): 2,523 to 6,088 s each on 4 vCPUs (AMD EPYC, Intel Xeon).", "r²SCAN relaxation, 128 runs (177 atoms): 108 to 919 s each on 16 vCPUs (AMD EPYC, Intel Xeon).", "HSE06 single point, 4 runs (177 atoms): 481 to 632 s each on 16 vCPUs (AMD EPYC)."]}